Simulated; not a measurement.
{"formula": "Ba3Mg2Sb4", "space_group": "C2/m", "property": "orbital make-up of the electronic states", "method": {"name": "r²SCAN+rVV10, with Löwdin's projections of the states", "program": "our DFT code", "known_error": "In our tests on 61 crystals, our DFT code and VASP agreed within 0.05 eV on a centre and 1 point on a share nine times in ten, but another choice of orbitals often changes a share by 10 to 60% of itself, and typically moves a centre by 0.1 eV, or by 0.3 for an early metal's d and 0.7 for a metal's p."}, "notes": ["Our DFT code projects the states on free atoms' orbitals, made orthogonal by Löwdin's method, and our own script averages over energy, so counts and shares are approximate.", "A shell's centre is the mean energy of the middle 80% of its filled states, over all its element's atoms, and its marks are the means around their 10% and 90% points. Its count includes its share of the bonds, so a formally empty shell has one too.", "Energies are from the Fermi level, and states are counted down to −17 eV. A shell may have gaps between its marks, so its centre is a mean and needn't be a level. Weight in a distant band can pull a mark far out, and the centre too.", "Densities of states are of both spins, and are converged to about 5%, except beside narrow peaks and in dips. Those at the Fermi level are averaged over about 0.1 eV, so beside a steep edge they take in its tail.", "The rest of the states lies in shells that aren't named, such as most elements' outer s, or in no orbital, as between the atoms. Most metals' empty p shells aren't projected on, so their neighbours' counts and shares take in part of that weight.", "The empty d shell of Ba is projected on for the shares, and not for the counts.", "The d shell of Ba is wide enough to take in part of the neighbours' states, so its weight at the Fermi level can be too high.", "These states are calculated without spin–orbit coupling, which would split Ba 5p and Sb 5p."], "caution": "The crystal's structure or ground state is in some doubt; see the notes after the results.", "structure": {"cell": {"a": 18.062, "b": 4.847, "c": 7.8, "beta": 112.28}, "sites": [["Ba", "2a", 0, 0, 0], ["Ba", "4i", 0.1403, 0, 0.5727], ["Mg", "4i", 0.3234, 0, 0.024], ["Sb", "4i", 0.2076, 0, 0.1935], ["Sb", "4i", 0.4892, 0, 0.3102]], "relaxed_in": "r²SCAN+rVV10", "starting_structure": "a calculated one from the Open Quantum Materials Database"}, "values": {"filled_shells": {"Ba 5p": {"electrons_per_atom": 6.0, "centre_eV": -13.71, "lower_mark_eV": -13.9, "upper_mark_eV": -13.4}, "Sb 5s": {"electrons_per_atom": 1.8, "centre_eV": -8.74, "lower_mark_eV": -9.9, "upper_mark_eV": -6.9}, "Sb 5p": {"electrons_per_atom": 4.7, "centre_eV": -1.86, "lower_mark_eV": -3.7, "upper_mark_eV": -0.7}}, "states_at_the_fermi_level_per_eV_per_atom": 0.096, "mean_states_per_eV_per_atom_in_ranges_from_the_fermi_level": {"−1.5 to 0 eV": 0.6, "−0.3 to 0 eV": 0.096, "0 to 0.3 eV": 0.074, "0 to 1.5 eV": 0.17}, "shares_at_the_fermi_level_percent": {"Sb 5p": 58, "Ba 5d": 33, "Sb 5s": 4, "the rest": 6}, "states_at_the_fermi_level_per_eV_per_atom_of_its_element": {"Ba 5d": 0.094, "Sb 5s": 0.008, "Sb 5p": 0.12}}, "ground_state": {"method": "r²SCAN+rVV10", "program": "our DFT code", "energy_above_hull_meV_per_atom": 0, "magnetic_order": "none"}, "notes_on_the_results": {"notes": ["Within 1.5 eV of the Fermi level the density of states, per eV and atom and averaged over about 0.1 eV, is highest (1.16) at −0.85 eV. It stays above half of that from −2.23 to −0.63 eV, which reaches beyond those 1.5 eV. Within 1.5 eV of the Fermi level it is lowest (0.073) at +0.05 eV.", "The remaining notes are on the crystal's structure and ground state.", "The ground state's bands, in r²SCAN+rVV10, touch or overlap only slightly, and that functional can close a real gap."]}, "run_times": {"this_property": ["Our DFT code, r²SCAN+rVV10 single point with density of states, 2 runs (9 atoms, 320 k-points, 1,764-point k-mesh for the density of states): 55 to 65 s each on 16 vCPUs (AMD EPYC).", "Of these, the runs added for the analysis of the shells (methods run: r²SCAN+rVV10) used 17 vCPU-minutes.", "Of these, the runs added for the analysis of the Fermi level (methods run: r²SCAN+rVV10) used 15 vCPU-minutes.", "A calculation may also rest on runs that weren't added for it."]}}